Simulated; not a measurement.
{"formula": "Ti2CuZn6", "space_group": "Cmmm", "property": "orbital make-up of the electronic states", "method": {"name": "r²SCAN, with Löwdin's projections of the states", "program": "our DFT code", "known_error": "In our tests on 61 crystals, our DFT code and VASP agreed within 0.05 eV on a centre and 1 point on a share nine times in ten, but another choice of orbitals often changes a share by 10 to 60% of itself, and typically moves a centre by 0.1 eV, or by 0.3 for an early metal's d and 0.7 for a metal's p."}, "notes": ["Our DFT code projects the states on free atoms' orbitals, made orthogonal by Löwdin's method, and our own script averages over energy, so counts and shares are approximate.", "A shell's centre is the mean energy of the middle 80% of its filled states, over all its element's atoms, and its marks are the means around their 10% and 90% points. Its count includes its share of the bonds, so a formally empty shell has one too.", "In our tests against measurement (in arXiv:1505.05245 and arXiv:2007.11150), r²SCAN put the d states of Zn and Cd 1.6 to 3.2 eV too high.", "Energies are from the Fermi level, and states are counted down to −12 eV, or −17 for Ti 3d and Zn 3d. A shell may have gaps between its marks, so its centre is a mean and needn't be a level. Weight in a distant band can pull a mark far out, and the centre too.", "Densities of states are of both spins, and are converged to about 5%, except beside narrow peaks and in dips. Those at the Fermi level are averaged over about 0.1 eV, so beside a steep edge they take in its tail.", "The rest of the states lies in shells that aren't named, such as most elements' outer s, or in no orbital, as between the atoms. Most metals' empty p shells aren't projected on, so their neighbours' counts and shares take in part of that weight."], "caution": "The crystal's structure or ground state is in some doubt; see the notes after the results.", "structure": {"cell": {"a": 6.321, "b": 10.399, "c": 3.997}, "sites": [["Ti", "4i", 0, 0.2849, 0], ["Cu", "2c", 0.5, 0, 0.5], ["Zn", "4g", 0.2294, 0, 0], ["Zn", "8q", 0.1952, 0.1401, 0.5]], "relaxed_in": "r²SCAN", "starting_structure": "a calculated one from the Alexandria database"}, "values": {"filled_shells": {"Ti 3d": {"electrons_per_atom": 3.2, "centre_eV": -1.24, "lower_mark_eV": -4.7, "upper_mark_eV": -0.2}, "Cu 3d": {"electrons_per_atom": 9.8, "centre_eV": -3.36, "lower_mark_eV": -4.3, "upper_mark_eV": -2.5}, "Zn 3d": {"electrons_per_atom": 10.0, "centre_eV": -7.49, "lower_mark_eV": -8.1, "upper_mark_eV": -6.9}}, "states_at_the_fermi_level_per_eV_per_atom": 0.48, "mean_states_per_eV_per_atom_in_ranges_from_the_fermi_level": {"−1.5 to 0 eV": 0.6, "−0.3 to 0 eV": 0.59, "0 to 0.3 eV": 0.47, "0 to 1.5 eV": 0.58}, "shares_at_the_fermi_level_percent": {"Ti 3d": 69, "Cu 3d": 2, "Zn 3d": 2, "the rest": 28}, "states_at_the_fermi_level_per_eV_per_atom_of_its_element": {"Ti 3d": 1.49, "Cu 3d": 0.081, "Zn 3d": 0.012}}, "ground_state": {"method": "r²SCAN", "program": "our DFT code", "energy_above_hull_meV_per_atom": 99, "magnetic_order": "antiferromagnetic", "kind_of_order_is_decided_in_this_method": false}, "notes_on_the_results": {"notes": ["Within 1.5 eV of the Fermi level the density of states, per eV and atom and averaged over about 0.1 eV, is highest (0.95) at +1.45 eV. Within 1.5 eV of the Fermi level it is lowest (0.33) at +0.75 eV.", "The remaining notes are on the crystal's structure and ground state.", "The magnetic order is undecided, since the lowest states are too close to rank with confidence. Only some starts reach its moments, and DFT often gives such a metal moments that the real one lacks, so this one's may not be real."]}, "run_times": {"this_property": ["Our DFT code, r²SCAN single point with density of states (18 atoms, 7×7×7 k-mesh, 13×13×13 k-mesh for the density of states, spin-polarised): 3.5 min on 16 vCPUs (Intel Xeon)."]}}